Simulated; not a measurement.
{"formula": "Zr2Pd3Si4", "space_group": "Cmce", "property": "relaxed structure and formation energy", "method": {"name": "r²SCAN", "program": "dft", "known_error": "On alloys and other crystals with few anions or none in our tests, it missed measured formation enthalpies by 0.05 eV per atom and volumes by 1.5% on average. Its competing phases and elements may have used any of our builds. Put on one zero, their energies agreed within 0.13 meV per atom in nine of ten, but about one magnetic run in fifty ended in another state."}, "notes": ["A learned potential took the relaxation's first steps, and DFT finished it. No distortion of lower symmetry was looked for, except any that an order of spins or orbitals brings, so the crystal may be unstable against one.", "The hull is built from a list of measured and predicted phases of these elements, in the same method. Most of those were relaxed by a learned potential and then loosely by DFT, which in a few left the potential's cell as it was.", "In our tests the cohesive energies of 22 transition metals missed by 0.4 eV per atom on average, and a compound carries its elements' errors in proportion.", "The states at the Fermi level are averaged over about 0.1 eV.", "A label such as Pd1 counts that element's sites, in the structure's order.", "The formation energy is relative to ω-Zr (lower in r²SCAN than its usual form), fcc Pd (ferromagnetic in r²SCAN, unlike the real metal; the moments lower that metal by about 10 meV per Pd atom) and diamond Si.", "Our list of phases has no other structure of this formula, so none was compared."], "structure": {"cell": {"a": 5.457, "b": 14.404, "c": 7.107}, "sites": [["Zr", "8f", 0, 0.0987, 0.4033], ["Pd", "4a", 0, 0, 0], ["Pd", "8e", 0.25, 0.2717, 0.25], ["Si", "8e", 0.25, 0.4384, 0.25], ["Si", "8f", 0, 0.1774, 0.0283]], "relaxed_in": "r²SCAN", "before_relaxation": {"source": "a calculated one from the Alexandria database", "space_group": "Cmce", "cell": {"a": 5.493, "b": 14.494, "c": 7.146}, "sites": [["Zr", "8f", 0, 0.0987, 0.4041], ["Pd", "4a", 0, 0, 0], ["Pd", "8e", 0.25, 0.2721, 0.25], ["Si", "8e", 0.25, 0.439, 0.25], ["Si", "8f", 0, 0.1778, 0.0293]]}}, "values": {"formation_energy_eV_per_atom": -0.753, "energy_above_hull_meV_per_atom": 56, "cohesive_energy_eV_per_atom": 5.46, "band_gap_eV": 0.0, "states_at_fermi_level_per_eV_per_atom": 0.37, "unenhanced_sommerfeld_coefficient_mJ_per_K2_per_mol_of_atoms": 0.87, "density_g_per_cm3": 7.3, "volume_Å3_per_atom": 15.52, "magnetic_order": "none", "dimensions_of_bonding": 3, "is_polar": false, "nearest_neighbours_Å": {"Pd–Si": 2.4, "Zr–Si": 2.87}, "neighbours": {"Zr": "8 Si at 2.87 to 3.35 Å, 7 Pd at 3.04 to 3.38 Å and 3 Zr (1 at 3.16 and 2 at 3.49 Å)", "Pd1": "6 Si (4 at 2.41 and 2 at 2.56 Å) and 6 Zr (4 at 3.15 and 2 at 3.20 Å) [icosahedron]", "Pd2": "5 Si (1 at 2.40, 2 at 2.49 and 2 at 2.51 Å), 2 Pd at 2.73 Å and 4 Zr (2 at 3.04 and 2 at 3.38 Å)", "Si1": "3 Pd (1 at 2.40 and 2 at 2.41 Å), 4 Si (2 at 2.73 and 2 at 2.93 Å) and 4 Zr (2 at 2.87 and 2 at 2.89 Å)", "Si2": "5 Pd (2 at 2.49, 2 at 2.51 and 1 at 2.56 Å), 4 Zr (1 at 2.90, 2 at 2.99 and 1 at 3.35 Å) and 2 Si at 2.93 Å"}, "lowest_mixture_of_other_formulas": [{"formula": "ZrPdSi", "space_group": "Pnma", "share_of_atoms": 0.667, "formation_energy_eV_per_atom": -1.042, "structure_is_from": "the Materials Project"}, {"formula": "Pd2Si", "space_group": "P-62m", "share_of_atoms": 0.167, "formation_energy_eV_per_atom": -0.683, "structure_is_from": "the Materials Project"}, {"formula": "Si", "share_of_atoms": 0.167}], "energy_above_that_mixture_meV_per_atom": 56}, "notes_on_the_results": {"notes": ["The relaxed crystal is itself among the listed phases, one built by analogy with a form of Zr₂Ni₃Si₄.", "No lower state came from starting with parallel or opposed spins."]}, "run_times": {"relaxation_and_ground_state": ["The learned potential PET-MAD, first guess at the structure, which DFT may not use (18 atoms): 14 s on 4 vCPUs (Intel Xeon).", "r²SCAN single point, 3 runs (18 atoms): from 16 s (120 k-points, light settings) to 27 s (48 k-points, spin-polarised) on 4 vCPUs (AMD EPYC), summing to 68 s.", "r²SCAN single point, 9 runs: from 9 s (18 atoms, 120 k-points, spin-polarised, light settings) to 55 s (36 atoms, 96 k-points, spin-polarised, light settings) on 16 vCPUs (AMD EPYC), summing to 2.8 min.", "r²SCAN relaxation (18 atoms, 160 k-points, 5 steps): 18 s on 16 vCPUs (AMD EPYC).", "r²SCAN single point with band energies (18 atoms, 160 k-points, bands at 152 k-points): 23 s on 16 vCPUs (AMD EPYC).", "Together these used 61 vCPU-minutes."]}}